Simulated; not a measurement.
{"formula": "Y3Rh2Ag", "space_group": "P4/mmm", "property": "relaxed structure and formation energy", "method": {"name": "r²SCAN", "program": "dft", "known_error": "On alloys and other crystals with few anions or none in our tests, it missed measured formation enthalpies by 0.05 eV per atom and volumes by 1.5% on average. Its competing phases and elements may have used any of our builds. Put on one zero, their energies agreed within 0.13 meV per atom in nine of ten, but about one magnetic run in fifty ended in another state."}, "notes": ["A learned potential took the relaxation's first steps, and DFT finished it. No distortion of lower symmetry was looked for, except any that an order of spins or orbitals brings, so the crystal may be unstable against one.", "The hull is built from a list of measured and predicted phases of these elements, in the same method. Most of those were relaxed by a learned potential and then loosely by DFT, which in a few left the potential's cell as it was.", "In our tests the cohesive energies of 22 transition metals missed by 0.4 eV per atom on average, and a compound carries its elements' errors in proportion.", "The states at the Fermi level are averaged over about 0.1 eV.", "A label such as Y1 counts that element's sites, in the structure's order.", "The formation energy is relative to hcp Y (ferromagnetic in r²SCAN, unlike the real metal; the moments lower that metal by about 40 meV per Y atom), fcc Rh and fcc Ag.", "Our list of phases has no other structure of this formula, so none was compared."], "values": {"formation_energy_eV_per_atom": -0.696, "energy_above_hull_meV_per_atom": 0, "cohesive_energy_eV_per_atom": 5.05, "band_gap_eV": 0.0, "states_at_fermi_level_per_eV_per_atom": 0.58, "unenhanced_sommerfeld_coefficient_mJ_per_K2_per_mol_of_atoms": 1.37, "density_g_per_cm3": 7.56, "volume_Å3_per_atom": 21.24, "magnetic_order": "none", "dimensions_of_bonding": 3, "is_polar": false, "nearest_neighbours_Å": {"Y–Rh": 2.94, "Y–Ag": 3.14}, "neighbours": {"Y1": "8 Rh at 2.99 Å and 6 Y (2 at 3.40 and 4 at 3.44 Å)", "Y2": "4 Rh at 2.94 Å, 4 Ag at 3.14 Å and 5 Y (1 at 3.40 and 4 at 3.44 Å)", "Rh": "8 Y (4 at 2.94 and 4 at 2.99 Å) and 5 Rh (4 at 3.44 and 1 at 3.48 Å)", "Ag": "8 Y at 3.14 Å and 4 Ag at 3.44 Å"}, "shortest_distances_of_other_pairs_Å": {"Rh–Ag": 3.65}, "lowest_mixture_of_other_formulas": [{"formula": "Y4Rh3Ag", "space_group": "P4/mmm", "share_of_atoms": 0.889, "formation_energy_eV_per_atom": -0.742, "structure_is_by_analogy": true}, {"formula": "YAg", "space_group": "Pm-3m", "share_of_atoms": 0.111, "formation_energy_eV_per_atom": -0.323, "structure_is_from": "the Materials Project"}], "energy_above_that_mixture_meV_per_atom": -1}, "structure": {"cell": {"a": 3.438, "c": 10.781}, "sites": [["Y", "1a", 0, 0, 0], ["Y", "2g", 0, 0, 0.315], ["Rh", "2h", 0.5, 0.5, 0.1612], ["Ag", "1d", 0.5, 0.5, 0.5]], "relaxed_in": "r²SCAN", "before_relaxation": {"source": "a calculated one from the Open Quantum Materials Database", "space_group": "P4/mmm", "cell": {"a": 3.458, "c": 10.831}, "sites": [["Y", "1a", 0, 0, 0], ["Y", "2g", 0, 0, 0.3151], ["Rh", "2h", 0.5, 0.5, 0.1609], ["Ag", "1d", 0.5, 0.5, 0.5]]}}, "notes_on_the_results": {"notes": ["The relaxed crystal is itself among the listed phases, one from OQMD.", "No lower state came from starting with parallel or opposed spins. The first, coarse run had moments, which died in the relaxation."]}, "run_times": {"relaxation_and_ground_state": ["The learned potential PET-MAD, first guess at the structure, which DFT may not use (6 atoms): 12 s on 4 vCPUs (AMD EPYC).", "r²SCAN single point, 11 runs: from 7 s (6 atoms, 256 k-points, light settings) to 37 s (12 atoms, 128 k-points, spin-polarised, light settings) on 4 vCPUs (AMD EPYC), summing to 3.2 min.", "r²SCAN relaxation, 3 runs (6 atoms, 4 steps): from 8 s (726 k-points) to 13 s (288 k-points, spin-polarised) on 16 vCPUs (AMD EPYC), summing to 32 s.", "r²SCAN single point with band energies (6 atoms, 384 k-points, bands at 164 k-points): 13 s on 4 vCPUs (AMD EPYC).", "Together these used 23 vCPU-minutes."]}}